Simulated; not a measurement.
{"formula": "Ni5Ti(PO4)6", "space_group": "R3", "property": "orbital make-up of the electronic states", "method": {"name": "r²SCAN+U (U = 2.4 eV on Ni and 1.4 eV on Ti), with Löwdin's projections of the states", "program": "our DFT code", "known_error": "In our tests on eleven compounds of Cr to Ni, VASP's U, which acts on other orbitals than our DFT code's, gave the d states 1 to 9 points more of the valence edge, in one made the lowest empty state another band's, and moved the d states' centre up by up to 0.4 eV and the anion's p down by up to 0.6 in the five where those were compared, while another choice of orbitals often changes a share by 10 to 60% of itself."}, "notes": ["Our DFT code projects the states on free atoms' orbitals, made orthogonal by Löwdin's method, and our own script averages over energy, so counts and shares are approximate.", "A shell's centre is the mean energy of the middle 80% of its filled states, over all its element's atoms, and its marks are the means around their 10% and 90% points. Its count includes its share of the bonds, so a formally empty shell has one too.", "What a shell has below the lowest energy that is counted, as in the 2s bands of N, O and F, is left out, so its count can be short.", "Energies are from the Fermi level, and states are counted down to −12 eV. A shell may have gaps between its marks, so its centre is a mean and needn't be a level. Weight in a distant band can pull a mark far out, and the centre too.", "The U lowers the filled states of the shell that it acts on and raises the empty ones, so these figures depend on its size.", "Densities of states are of both spins, and are converged to about 5%, except beside narrow peaks and in dips. Those at the Fermi level are averaged over about 0.1 eV, so beside a steep edge they take in its tail.", "The rest of the states lies in shells that aren't named, such as most elements' outer s, or in no orbital, as between the atoms. Most metals' empty p shells aren't projected on, so their neighbours' counts and shares take in part of that weight.", "The remaining notes are on the crystal's structure and ground state.", "r²SCAN+U can choose the wrong magnetic order, or give one to a crystal that really has none."], "caution": "The crystal's structure or ground state is in some doubt; see the notes after the results.", "structure": {"cell": {"a": 8.495, "c": 20.28}, "sites": [["Ni", "3a", 0, 0, 0], ["Ni", "3a", 0, 0, 0.1398], ["Ni", "3a", 0, 0, 0.2798], ["Ni", "3a", 0, 0, 0.5017], ["Ni", "3a", 0, 0, 0.6417], ["Ti", "3a", 0, 0, 0.7856], ["P", "9b", 0.0009, 0.3006, 0.8917], ["P", "9b", 0.0384, 0.6704, 0.0591], ["O", "9b", -0.0118, 0.7965, 0.454], ["O", "9b", -0.009, 0.8218, 0.067], ["O", "9b", 0.0389, 0.2228, 0.9546], ["O", "9b", 0.0413, 0.1929, 0.5704], ["O", "9b", 0.1434, 0.6879, 0.9955], ["O", "9b", 0.1498, 0.4732, 0.499], ["O", "9b", 0.1539, 0.4931, 0.8784], ["O", "9b", 0.179, 0.7014, 0.3838]], "relaxed_in": "r²SCAN+U (U = 2.4 eV on Ni and 1.4 eV on Ti)", "starting_structure": "a calculated one from the Materials Project"}, "values": {"filled_shells": {"Ni 3d": {"electrons_per_atom": 8.1, "centre_eV": -2.85, "lower_mark_eV": -5.6, "upper_mark_eV": -1.1}, "Ti 3d": {"electrons_per_atom": 1.9, "centre_eV": -4.36, "lower_mark_eV": -7.7, "upper_mark_eV": -1.3}, "P 3p": {"electrons_per_atom": 1.0, "centre_eV": -5.36, "lower_mark_eV": -6.9, "upper_mark_eV": -2.4}, "O 2p": {"electrons_per_atom": 5.0, "centre_eV": -3.26, "lower_mark_eV": -7.0, "upper_mark_eV": -0.7}}, "states_at_the_fermi_level_per_eV_per_atom": 0.18, "mean_states_per_eV_per_atom_in_ranges_from_the_fermi_level": {"−1.5 to 0 eV": 0.69, "−0.3 to 0 eV": 0.16, "0 to 0.3 eV": 0.11, "0 to 1.5 eV": 0.074}, "shares_at_the_fermi_level_percent": {"O 2p": 79, "Ni 3d": 17, "P 3p": 1, "the rest": 3}, "states_at_the_fermi_level_per_eV_per_atom_of_its_element": {"Ni 3d": 0.22, "Ti 3d": 0.014, "P 3p": 0.008, "O 2p": 0.21}}, "ground_state": {"method": "r²SCAN+U", "program": "our DFT code", "energy_above_hull_meV_per_atom": 126, "magnetic_order": "ferrimagnetic"}, "notes_on_the_results": {"notes": ["Within 1.5 eV of the Fermi level the density of states, per eV and atom and averaged over about 0.1 eV, is highest (1.17) at −0.55 eV. It stays above half of that from −1.33 to −0.38 eV. Within 1.5 eV of the Fermi level it is lowest (0.000) at the upper end of that range.", "The remaining notes are on the crystal's structure and ground state.", "The Ni ions lie on a symmetry axis and, by a rough count from the net moment, may have their d level partly filled, and no run started from a Jahn–Teller distortion that alternates from ion to ion. So r²SCAN+U could have missed a gap that needs such a distortion, or an order of the orbitals or charges.", "The electrons with a U may settle in several states, and this is the lowest that a search found in this cell.", "The ground state's Fermi level lies about 0.6 eV below a gap of about 2.6 eV, with 4 holes between them for every 36 atoms.", "The crystal comes out as a metal with its U, which suits insulators: a U favours moments, and an order of charges or orbitals that would open a gap can be missed."]}, "run_times": {"this_property": ["Our DFT code, r²SCAN+U single point with density of states (36 atoms, 5×5×5 k-mesh, 10×10×10 k-mesh for the density of states, spin-polarised): 12 min on 16 vCPUs (AMD EPYC)."]}}